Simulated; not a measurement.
{"formula": "Co4InSn6", "space_group": "I-42m", "property": "relaxed structure and formation energy", "method": {"name": "r²SCAN", "program": "dft", "known_error": "On alloys and other crystals with few anions or none in our tests, it missed measured formation enthalpies by 0.05 eV per atom and volumes by 1.5% on average. Its competing phases and elements may have used any of our builds. Put on one zero, their energies agreed within 0.13 meV per atom in nine of ten, but about one magnetic run in fifty ended in another state."}, "notes": ["A learned potential took the relaxation's first steps, and DFT finished it. No distortion of lower symmetry was looked for, except any that an order of spins or orbitals brings, so the crystal may be unstable against one.", "The values with spin–orbit coupling rest on a further run, with no atom moved. All the others leave it out.", "The hull is built from a list of measured and predicted phases of these elements, in the same method. Most of those were relaxed by a learned potential and then loosely by DFT, which in a few left the potential's cell as it was.", "In our tests the cohesive energies of 22 transition metals missed by 0.4 eV per atom on average, and a compound carries its elements' errors in proportion.", "The states at the Fermi level are averaged over about 0.1 eV.", "A label such as Sn1 counts that element's sites, in the structure's order.", "Our list of phases has no other structure of this formula, so none was compared.", "r²SCAN puts the magnetic metals Cr, Fe and Co too low in energy beside many of their compounds, so one that has been made can seem unstable, most of all where that element is among its competing phases. In our tests, the formation energies of CoSb, Co₂P, Zr₂Co, HfCo₂, FeGe, FeSi and Cr₃Si lay about 0.1 to 0.2 eV per atom above measured ones, but those of Pt's alloys with Cr or Fe (CrPt₃, FePt, FePt₃ and Fe₃Pt) lay about as far below. r²SCAN puts grey tin, the reference for Sn, about 0.1 eV per atom too far below white tin, the metal (against the real difference in Mehl et al., arXiv:2010.07168). So a metal's formation energy can be about 0.1 eV too high for each Sn atom, as our fit to measured intermetallics also finds, with a wide scatter. That changes its energy above the hull only where elemental Sn is a competing phase."], "structure": {"cell": {"a": 6.613, "c": 9.418}, "sites": [["Co", "8i", 0.1726, 0.1726, 0.4254], ["In", "2a", 0, 0, 0], ["Sn", "4c", 0, 0.5, 0], ["Sn", "8i", 0.1664, 0.1664, 0.7126]], "relaxed_in": "r²SCAN", "before_relaxation": {"source": "a calculated one from the Alexandria database", "space_group": "I-42m", "cell": {"a": 6.67, "c": 9.531}, "sites": [["Co", "8i", 0.1671, 0.1671, 0.4245], ["In", "2a", 0, 0, 0], ["Sn", "4c", 0, 0.5, 0], ["Sn", "8i", 0.17, 0.17, 0.7143]]}}, "values": {"formation_energy_eV_per_atom": 0.094, "energy_above_hull_meV_per_atom": 95, "cohesive_energy_eV_per_atom": 3.62, "band_gap_eV": 0.0, "states_at_fermi_level_per_eV_per_atom": 0.45, "unenhanced_sommerfeld_coefficient_mJ_per_K2_per_mol_of_atoms": 1.06, "density_g_per_cm3": 8.57, "volume_Å3_per_atom": 18.72, "magnetic_order": "none", "formation_energy_with_spin_orbit_eV_per_atom": 0.095, "band_gap_with_spin_orbit_eV": 0.0, "states_at_fermi_level_with_spin_orbit_per_eV_per_atom": 0.45, "dimensions_of_bonding": 3, "is_polar": false, "nearest_neighbours_Å": {"Co–Sn": 2.51, "In–Sn": 3.12}, "neighbours": {"Co": "6 Sn at 2.51 to 2.71 Å, 2 Co at 2.68 Å and 1 In at 3.14 Å", "In": "12 Sn (4 at 3.12, 4 at 3.31 and 4 at 3.71 Å) and 4 Co at 3.14 Å", "Sn1": "4 Co at 2.55 Å, 4 Sn at 3.18 Å and 2 In at 3.31 Å", "Sn2": "4 Co (1 at 2.51, 2 at 2.59 and 1 at 2.71 Å), 9 Sn at 3.11 to 3.66 Å and 2 In at 3.12 and 3.71 Å"}, "lowest_mixture_of_other_formulas": [{"formula": "Sn", "share_of_atoms": 0.545}, {"formula": "Co", "share_of_atoms": 0.333}, {"formula": "CoIn3", "space_group": "P4_2/mnm", "share_of_atoms": 0.121, "formation_energy_eV_per_atom": -0.011, "structure_is_from": "the Materials Project"}], "energy_above_that_mixture_meV_per_atom": 95}, "notes_on_the_results": {"notes": ["The formation energy is relative to ferromagnetic fcc Co (lower in r²SCAN than its usual form), tetragonal In and grey Sn.", "The relaxed crystal is itself among the listed phases, one from Alexandria.", "No lower state came from starting with parallel or opposed spins."]}, "run_times": {"relaxation_and_ground_state": ["The learned potential PET-OMat, first guess at the structure, which DFT may not use (11 atoms): 7 s on 4 vCPUs (AMD EPYC).", "r²SCAN single point, 7 runs (11 atoms): from 16 s (200 k-points, light settings) to 55 s (200 k-points, spin-polarised, light settings) on 4 vCPUs (AMD EPYC), summing to 3.8 min.", "r²SCAN single point, 4 runs (spin-polarised, light settings): from 18 s to 21 s (both of those: 22 atoms, 100 k-points) on 16 vCPUs (AMD EPYC), summing to 80 s.", "r²SCAN relaxation (11 atoms, 200 k-points, 6 steps): 11 s on 16 vCPUs (AMD EPYC).", "r²SCAN single point with band energies (11 atoms, 6×6×6 k-mesh, bands at 106 k-points): 15 s on 16 vCPUs (AMD EPYC).", "r²SCAN single point with density of states (11 atoms, 5×5×5 k-mesh, 10×10×10 k-mesh for the density of states): 13 s on 16 vCPUs (AMD EPYC).", "r²SCAN+SOC single point with density of states (11 atoms, 5×5×5 k-mesh, 10×10×10 k-mesh for the density of states): 36 s on 16 vCPUs (AMD EPYC).", "Together these used 57 vCPU-minutes."]}}